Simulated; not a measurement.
{"material": "GaN with Ge on 12.5% of the cation sites and compensating vacancies on 4.17% of the cation sites, stress-free", "series": ["Wurtzites with 6 Ge on cation sites and 2 cation vacancies, in a cell of 48 formula units, stress-free: the host changes", "GaN with 6 X on cation sites and 2 cation vacancies, in a cell of 48 formula units, stress-free: the element X changes", "GaN with 3n Ge on cation sites and n cation vacancies, in a cell of 48 formula units, stress-free: the number n changes"], "method": "Plane-wave PAW DFT in our DFT code, with static nuclei, in a neutral periodic cell of 48 formula units, Ga40Ge6N48. Structures were searched with the learned potential PET-MAD, which also proposed the steps, and relaxed on r²SCAN+rVV10's forces at the k-point (¼, ¼, ¼). Values in r²SCAN, PBEsol and LDA are each relaxed again in that functional, on its own lattice, and HSE06's are single points on the r²SCAN+rVV10 structures. Energies, gaps and charges are taken on four k-points that include Γ, after a search for lower electronic states, which also tries spin in the main method, and in the others if the gap is narrow. A gap is between the last filled and the first empty level there, a defect's included. The smooth cutoff is centred at 570 eV, or 510 eV in HSE06. The cell's size and c/a are free, and it keeps its hexagonal shape. The cations are in one fixed quasi-random arrangement. Coordinations are Hoppe's effective ones, with their weighted bond lengths. The dopants' and vacancies' sites aren't searched again in the reversed state, so it can differ in energy. Uniform reversal is a climbing elastic band on which the columns of atoms along c are held in step. The atoms are otherwise free. A barrier is its top over the starting state. That top wasn't tested for a second unstable direction, so a lower way may lie beside it. The polarisation is half the charge that a reversal moves along c, by Berry phases. Those phases, and the images' and the reversed state's energies, are at (¼, ¼, ¼). The steepest slope is the field along c at which the band's own path would run downhill throughout. Nothing is relaxed in a field, so it only estimates the intrinsic coercive field. Real films switch by nuclei and moving walls, at lower fields. The free path holds no atoms, and its barrier depends on the cell's size. It was searched with PET-MAD, on which its way between the saddles rests. The other methods have only the saddle that is highest in the main one.", "known_errors": ["The checks against measurements give mean differences, for r²SCAN+rVV10 unless another method is named. Our marks were set beforehand. A value's is in brackets, and changes between compositions or stresses have to be within 50% of their size, with 80% going the right way.", "The polarisation, against the remanent one of AlScN, AlBN, AlYN, AlGdN, GaScN and ZnMgO films: 7% off on 15 values (mark 10%); the changes are 37% off; 6 of 6 go the right way. This met our marks.", "The steepest slope of a uniform reversal's energy against its polarisation, in stress-free cells, against alloy films' coercive fields: 4.0 times as large on 9 values (mark 50%). This missed our marks. In clamped AlScN it's 6 times. Films switch by nuclei and moving walls.", "That slope's relative changes, against those of coercive fields: the changes are 39% off; 12 of 14 go the right way. This met our marks.", "Barriers have no measured values. Other dopants weren't checked, nor the effects of vacancies.", "VASP's r²SCAN+rVV10 differs by 1% on 6 barriers (of 228 meV per formula unit on average).", "In undoped crystals, on 24 barriers (of 409 meV per formula unit on average), the differences from the RPA are 3% for r²SCAN+rVV10, 4% for r²SCAN, 8% for PBEsol, 4% for LDA and 2% for HSE06.", "The free path is searched twice, the second time harder, and the lower sound one is kept. ", "Our DFT code warns that the Berry phases' mesh is coarse, but 2×2×4 k-points changed 7 polarisations by 0.2% at most.", "Another quasi-random arrangement of the dopants changed 12 uniform barriers by 4% on average, and 19 meV per formula unit at most."], "starting_state": {"r²SCAN+rVV10": {"a_A": 3.173, "c_A": 5.159, "c_over_a": 1.626, "mean_u": 0.3772, "least_and_most_buckling_of_a_column_A": [0.51, 0.71], "volume_per_cation_site_A3": 22.49, "by_element": {"Ga": {"coordination": 4.0, "bond_A": 1.94, "bader_charge_e": 1.67}, "Ge": {"coordination": 3.8, "bond_A": 1.864, "bader_charge_e": 2.08}, "N": {"coordination": 3.8, "bond_A": 1.928, "bader_charge_e": -1.66}}}, "gap_eV": {"r²SCAN+rVV10": 1.24, "HSE06": 2.17}}, "uniform_reversal": {"by the layered hexagonal structure": {"motion": "Each buckled layer flattens, and buckles the other way.", "barrier_meV_per_formula_unit": {"r²SCAN+rVV10": 424.0, "r²SCAN": 429.8, "PBEsol": 401.4, "LDA": 415.3, "HSE06": 425.5}, "polarisation_uC_per_cm2": {"r²SCAN+rVV10": 134.8, "r²SCAN": 134.1, "PBEsol": 134.3, "LDA": 137.0}, "steepest_slope_as_a_field_there_and_back_MV_per_cm": {"r²SCAN+rVV10": [37.8, 36.5], "r²SCAN": [37.3, 36.0], "PBEsol": [36.4, 34.9], "LDA": [37.8, 36.3]}, "reversed_state's_energy_meV_per_formula_unit": {"r²SCAN+rVV10": 8.5, "r²SCAN": 8.6, "PBEsol": 8.3, "LDA": 8.4}, "r²SCAN+rVV10": {"anions'_mean_travel_against_the_cations_A": 1.27, "effective_charge_of_an_anion_over_that_travel_e": -2.98, "images": {"charge_switched_uC_per_cm2": [0.0, 6.2, 16.9, 35.5, 63.1, 97.3, 135.0, 171.2, 205.1, 233.2, 252.2, 263.1, 269.5], "energy_meV_per_formula_unit": [0.0, 20.5, 77.6, 168.1, 283.2, 384.5, 424.7, 387.0, 288.5, 174.2, 85.8, 29.6, 8.5], "largest_force_left_eV_per_A": 0.08}}, "top": {"r²SCAN+rVV10": {"a_A": 3.286, "c_A": 4.707, "c_over_a": 1.432, "mean_u": 0.5001, "least_and_most_buckling_of_a_column_A": [-0.01, 0.01], "volume_per_cation_site_A3": 22.01, "by_element": {"Ga": {"coordination": 3.6, "bond_A": 1.934, "bader_charge_e": 1.71}, "Ge": {"coordination": 3.9, "bond_A": 1.886, "bader_charge_e": 2.12}, "N": {"coordination": 3.5, "bond_A": 1.928, "bader_charge_e": -1.69}}}, "gap_eV": {"r²SCAN+rVV10": 1.64, "HSE06": 2.51}}}}, "lowest_free_path_found": {"search": "PET-MAD relaxed 10 paths, towards 1 reversed state. The one that was kept, by its r²SCAN+rVV10 top, began as the route by the layered hexagonal structure, taken as a moving front. It has 16 high summits in PET-MAD, of which r²SCAN+rVV10 refined 1.", "barrier_meV_per_formula_unit": {"r²SCAN+rVV10": 107.9, "r²SCAN": 102.6, "PBEsol": 100.3, "LDA": 107.2, "HSE06": 99.4}, "r²SCAN+rVV10": {"barrier_eV_per_cell": 5.18, "barrier_over_the_lowest_uniform_one": 0.25, "columns_at_the_top": {"under a fifth of the way": 9, "on their way": 1, "over four fifths of the way": 14}}, "top": {"r²SCAN+rVV10": {"a_A": 3.185, "c_A": 5.23, "c_over_a": 1.642, "mean_u": 0.5233, "least_and_most_buckling_of_a_column_A": [-0.73, 0.74], "volume_per_cation_site_A3": 22.97, "by_element": {"Ga": {"coordination": 3.9, "bond_A": 1.937, "bader_charge_e": 1.68}, "Ge": {"coordination": 3.8, "bond_A": 1.861, "bader_charge_e": 2.08}, "N": {"coordination": 3.8, "bond_A": 1.926, "bader_charge_e": -1.66}}}, "gap_eV": {"r²SCAN+rVV10": 1.24, "HSE06": 2.16}}}, "changes": {"from": "GaN, stress-free", "the barrier to uniform reversal by the layered hexagonal structure, in meV per formula unit": {"r²SCAN+rVV10": -66.2, "r²SCAN": -65.6, "PBEsol": -66.7, "LDA": -71.7, "HSE06": -64.2, "methods_agree_on_the_sign": "yes"}, "the barrier on the lowest free path found, in meV per formula unit": {"r²SCAN+rVV10": -18.3, "r²SCAN": -17.4, "PBEsol": -18.2, "LDA": -19.4, "HSE06": -17.0, "methods_agree_on_the_sign": "yes"}, "the polarisation that reverses by the layered hexagonal structure, in μC/cm²": {"r²SCAN+rVV10": 0.6, "r²SCAN": 0.6, "PBEsol": 0.6, "LDA": 0.4, "methods_agree_on_the_sign": "yes"}}, "r²SCAN+rVV10_structure_at_the_top_by_the_layered_hexagonal_structure": {"cell_A": [[9.858, 0.0, 0.0], [0.0, 11.383, 0.0], [0.0, 0.0, 9.414]], "fractional_positions": {"Ga": "0.0039 0.9966 0.9684; 0.1656 0.2503 0.9698; 0.9985 0.1665 0.2145; 0.1629 0.4174 0.2093; 0.0013 0.0025 0.4677; 0.1672 0.2499 0.4681; 0.0007 0.1647 0.7221; 0.1650 0.4177 0.7302; 0.9924 0.5055 0.9627; 0.1662 0.7479 0.9680; 0.0046 0.6694 0.2509; 0.1651 0.9091 0.2443; 0.0030 0.4997 0.4748; 0.0068 0.6700 0.6856; 0.1673 0.9098 0.6910; 0.3285 0.9964 0.9691; 0.5015 0.2565 0.9759; 0.3338 0.1665 0.2101; 0.5096 0.4214 0.2506; 0.4998 0.2445 0.4620; 0.3344 0.1683 0.7272; 0.3387 0.5031 0.9782; 0.5009 0.7426 0.9683; 0.3251 0.6715 0.2477; 0.5008 0.9150 0.2101; 0.4965 0.7556 0.4676; 0.4983 0.9155 0.7265; 0.6676 0.9997 0.9682; 0.8339 0.2570 0.9612; 0.6686 0.1682 0.2136; 0.6665 0.9999 0.4682; 0.8351 0.2444 0.4752; 0.6659 0.1680 0.7233; 0.8264 0.4203 0.6832; 0.6675 0.5023 0.9692; 0.8326 0.7439 0.9610; 0.8329 0.9141 0.2128; 0.8364 0.7560 0.4748; 0.6658 0.6592 0.6801; 0.8329 0.9155 0.7230", "Ge": "0.3328 0.0039 0.4671; 0.5052 0.4196 0.6884; 0.3298 0.4956 0.4622; 0.3289 0.6686 0.6900; 0.8315 0.4197 0.2540; 0.6696 0.6635 0.2561", "N": "0.9998 0.9986 0.2201; 0.1671 0.2504 0.2121; 0.0034 0.1676 0.4673; 0.1699 0.4152 0.4701; 0.0012 0.9976 0.7162; 0.1676 0.2508 0.7259; 0.9974 0.1661 0.9695; 0.1676 0.4210 0.9698; 0.9951 0.4987 0.2262; 0.1663 0.7484 0.1976; 0.9953 0.6646 0.4689; 0.1726 0.9243 0.4693; 0.9981 0.4999 0.7107; 0.1729 0.7464 0.7371; 0.9980 0.6672 0.9674; 0.1680 0.9167 0.9657; 0.3340 0.9993 0.2346; 0.5013 0.2536 0.2225; 0.3325 0.1654 0.4679; 0.4889 0.4109 0.4760; 0.3346 0.0018 0.7018; 0.4998 0.2574 0.7157; 0.3365 0.1649 0.9696; 0.4982 0.4190 0.9637; 0.3341 0.5008 0.2418; 0.5024 0.7452 0.2299; 0.3379 0.6565 0.4795; 0.4952 0.9231 0.4668; 0.3367 0.5009 0.7000; 0.4954 0.7473 0.7059; 0.3360 0.6639 0.9584; 0.4970 0.9136 0.9700; 0.6666 0.0009 0.2115; 0.8324 0.2567 0.2213; 0.6663 0.1649 0.4700; 0.8406 0.4094 0.4608; 0.6643 0.0000 0.7251; 0.8335 0.2518 0.7145; 0.6667 0.1690 0.9672; 0.8333 0.4185 0.9767; 0.6728 0.5034 0.2079; 0.8291 0.7465 0.2248; 0.6654 0.6790 0.4611; 0.8339 0.9222 0.4679; 0.6616 0.4978 0.7308; 0.8309 0.7477 0.7102; 0.6660 0.6680 0.9751; 0.8343 0.9141 0.9682"}}, "run_times": ["one route's r²SCAN+rVV10 relaxations and elastic bands in our DFT code, with starts and steps from PET-MAD (94 atoms): 446 s on 8 vCPUs (AMD EPYC).", "a search for paths with PET-MAD, and its r²SCAN+rVV10 saddles in our DFT code, 2 runs (94 atoms): 1,401 to 5,045 s each on 16 vCPUs (AMD EPYC, Intel Xeon).", "r²SCAN+rVV10 single points in our DFT code, with a search for lower electronic states and Bader charges (94 atoms): 1,184 s on 8 vCPUs (Intel Xeon).", "the phases, bands and saddle relaxed again in r²SCAN, in our DFT code, with steps from PET-MAD (94 atoms): 1,858 s on 8 vCPUs (AMD EPYC).", "r²SCAN single points in our DFT code, with a search for lower electronic states (94 atoms): 147 s on 8 vCPUs (AMD EPYC).", "the phases, bands and saddle relaxed again in PBEsol, in our DFT code, with steps from PET-MAD (94 atoms): 791 s on 8 vCPUs (Intel Xeon).", "PBEsol single points in our DFT code, with a search for lower electronic states (94 atoms): 91 s on 8 vCPUs (AMD EPYC).", "the phases, bands and saddle relaxed again in LDA, in our DFT code, with steps from PET-MAD (94 atoms): 639 s on 8 vCPUs (AMD EPYC).", "LDA single points in our DFT code, with a search for lower electronic states (94 atoms): 73 s on 8 vCPUs (AMD EPYC).", "HSE06 single points in our DFT code, with a search for lower electronic states (94 atoms): 107 s on one H100.", "r²SCAN+rVV10 single points in our DFT code, with a search for lower electronic states and Berry phases (94 atoms): 79 s on 16 vCPUs (AMD EPYC).", "r²SCAN single points in our DFT code, with a search for lower electronic states and Berry phases (94 atoms): 346 s on 8 vCPUs (Intel Xeon).", "PBEsol single points in our DFT code, with a search for lower electronic states and Berry phases (94 atoms): 131 s on 8 vCPUs (AMD EPYC).", "LDA single points in our DFT code, with a search for lower electronic states and Berry phases (94 atoms): 388 s on 8 vCPUs (Intel Xeon)."]}